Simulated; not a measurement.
{"formula": "Ba3Bi2MnO9", "space_group": "P-3m1", "property": "orbital make-up of the electronic states", "method": {"name": "r²SCAN+U (U = 1.7 eV on Mn), with Löwdin's projections of the states", "program": "our DFT code", "known_error": "In our tests on eleven compounds of Cr to Ni, VASP's U, which acts on other orbitals than our DFT code's, gave the d states 1 to 9 points more of the valence edge, in one made the lowest empty state another band's, and moved the d states' centre up by up to 0.4 eV and the anion's p down by up to 0.6 in the five where those were compared, while another choice of orbitals often changes a share by 10 to 60% of itself."}, "notes": ["Our DFT code projects the states on free atoms' orbitals, made orthogonal by Löwdin's method, and our own script averages over energy, so counts and shares are approximate.", "A shell's centre is the mean energy of the middle 80% of its filled states, over all its element's atoms, and its marks are the means around their 10% and 90% points. Its count includes its share of the bonds, so a formally empty shell has one too.", "What a shell has below the lowest energy that is counted, as in the 2s bands of N, O and F, is left out, so its count can be short.", "Energies are from the Fermi level, and states are counted down to −12 eV, or −17 for Ba 5p and Bi 6s. A shell may have gaps between its marks, so its centre is a mean and needn't be a level. Weight in a distant band can pull a mark far out, and the centre too.", "The U lowers the filled states of the shell that it acts on and raises the empty ones, so these figures depend on its size.", "Densities of states are of both spins, and are converged to about 5%, except beside narrow peaks and in dips. Those at the Fermi level are averaged over about 0.1 eV, so beside a steep edge they take in its tail.", "The rest of the states lies in shells that aren't named, such as most elements' outer s, or in no orbital, as between the atoms. Most metals' empty p shells aren't projected on, so their neighbours' counts and shares take in part of that weight.", "The empty d shell of Ba is projected on for the shares, and not for the counts.", "The d shell of Ba is wide enough to take in part of the neighbours' states, so its weight at the Fermi level can be too high.", "These states are calculated without spin–orbit coupling, which would split Ba 5p and Bi 6p.", "The remaining notes are on the crystal's structure and ground state.", "A non-collinear magnetic order, of which none was calculated, may be lower.", "r²SCAN+U can choose the wrong magnetic order, or give one to a crystal that really has none."], "caution": "The crystal's structure or ground state is in some doubt; see the notes after the results.", "structure": {"cell": {"a": 5.937, "c": 7.298}, "sites": [["Ba", "1a", 0, 0, 0], ["Ba", "2d", "1/3", "2/3", 0.3387], ["Bi", "2d", "1/3", "2/3", 0.8199], ["Mn", "1b", 0, 0, 0.5], ["O", "3e", 0.5, 0, 0], ["O", "6i", 0.1584, 0.8416, 0.6577]], "relaxed_in": "r²SCAN+U (U = 1.7 eV on Mn)", "starting_structure": "a calculated one from the Open Quantum Materials Database"}, "values": {"filled_shells": {"Ba 5p": {"electrons_per_atom": 5.9, "centre_eV": -11.7, "lower_mark_eV": -11.9, "upper_mark_eV": -11.1}, "Bi 6s": {"electrons_per_atom": 1.2, "centre_eV": -9.04, "lower_mark_eV": -11.1, "upper_mark_eV": -1.2}, "Bi 6p": {"electrons_per_atom": 1.2, "centre_eV": -5.1, "lower_mark_eV": -7.3, "upper_mark_eV": -2.6}, "Mn 3d": {"electrons_per_atom": 4.9, "centre_eV": -3.9, "lower_mark_eV": -5.4, "upper_mark_eV": -1.2}, "O 2p": {"electrons_per_atom": 5.1, "centre_eV": -2.85, "lower_mark_eV": -5.8, "upper_mark_eV": -1.5}}, "states_at_the_fermi_level_per_eV_per_atom": 0.074, "mean_states_per_eV_per_atom_in_ranges_from_the_fermi_level": {"−1.5 to 0 eV": 0.23, "−0.3 to 0 eV": 0.11, "0 to 0.3 eV": 0.059, "0 to 1.5 eV": 0.089}, "shares_at_the_fermi_level_percent": {"O 2p": 49, "Mn 3d": 26, "Bi 6s": 14, "Bi 6p": 4, "the rest": 7}, "states_at_the_fermi_level_per_eV_per_atom_of_its_element": {"Ba 5d": 0.001, "Bi 6s": 0.078, "Bi 6p": 0.022, "Mn 3d": 0.28, "O 2p": 0.06}}, "ground_state": {"method": "r²SCAN+U", "program": "our DFT code", "energy_above_hull_meV_per_atom": 41, "magnetic_order": "antiferromagnetic"}, "notes_on_the_results": {"notes": ["Within 1.5 eV of the Fermi level the density of states, per eV and atom and averaged over about 0.1 eV, is highest (1.22) at the lower end of that range. Within 1.5 eV of the Fermi level it is lowest (0.036) at −1.05 eV.", "The remaining notes are on the crystal's structure and ground state.", "In its magnetic order, a distortion strains the crystal by up to 0.3% and shifts atoms by up to 0.03 Å, which is averaged out in the structure that is given.", "The electrons with a U may settle in several states, and this is the lowest that a search found in this cell.", "The crystal comes out as a metal with its U, which suits insulators: a U favours moments, and an order of charges or orbitals that would open a gap can be missed."]}, "run_times": {"this_property": ["Our DFT code, r²SCAN+U single point with density of states, 2 runs (30 atoms, 7×7×7 k-mesh, 13×13×13 k-mesh for the density of states, spin-polarised): 6.2 to 8.4 min each on 16 vCPUs (AMD EPYC).", "Of these, the runs added for the analysis of the shells (methods run: r²SCAN+U) used 99 vCPU-minutes.", "Of these, the runs added for the analysis of the Fermi level (methods run: r²SCAN+U) used 2.2 vCPU-hours.", "A calculation may also rest on runs that weren't added for it."]}}